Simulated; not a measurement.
{"formula": "CaAl2O4", "space_group": "P2_1/c", "property": "point defect", "of": {"defect": "F on O's site", "site": ["O", "4e", 0.4886, 0.6578, 0.5612]}, "method": {"name": "r²SCAN supercell at one k-point, searched from several starting structures in PBEsol, corrected for its size, and set against HSE06's band edges", "program": "VASP 6.6.1, with our DFT code for the band edges and the permittivity, and pydefect 0.10.1 for the correction", "known_error": "Twenty donors' levels were 0.15 eV from measured ones on average, but the seven deeper than 0.1 eV were 0.4 off and the worst 1.4; formation energies were 0.5 eV off for Schottky and Frenkel pairs, nearly all in halides, and a like calculation of neutral oxygen vacancies was 0.8 eV off."}, "notes": ["The remaining notes are on the crystal's structure and ground state.", "The measured crystal that matches it was made under high pressure, and may be only metastable at normal pressure.", "A real form can lie above another if it is made at high pressure or temperature. DFT can also misrank two forms, as r²SCAN puts rutile above anatase, and hcp Co above bcc.", "The gap in r²SCAN is typically 20 to 30% too narrow, by our tests."], "caution": "Some of these results are doubtful; see the notes after them.", "values": {"host_band_gap_eV": 6.26, "stable_charges": null, "transition_levels": [{"charges": "+1/0", "above_valence_band_eV": null, "below_conduction_band_eV": null}, {"charges": "0/-1", "above_valence_band_eV": null, "below_conduction_band_eV": null}], "formation_energy_with_fermi_level_at_valence_band_top_eV": {"+1": -3.32, "0": null, "-1": 7.62}, "formation_energy_with_fermi_level_in_mid_gap_eV": -0.19, "growth_for_these_energies": {"favours_the_defect": "most", "chemical_potentials_from_elements_at_0_K_eV": {"F": -5.96, "O": -5.53}, "in_equilibrium_with": ["elemental Al", "solid CaAl₄O₇ from the Materials Project", "solid Ca₆Al₇O₁₆F from the Materials Project"]}, "unpaired_electrons": {"+1": 0, "0": 1, "-1": 0}}, "structure": {"cell": {"a": 7.937, "b": 8.604, "c": 10.274, "beta": 94.99}, "sites": [["Ca", "4e", 0.0008, 0.2141, 0.128], ["Ca", "4e", 0.4653, 0.2413, 0.1461], ["Al", "4e", 0.1787, 0.5559, 0.1388], ["Al", "4e", 0.2255, 0.0591, 0.3682], ["Al", "4e", 0.2934, 0.6081, 0.6162], ["Al", "4e", 0.304, 0.0976, 0.8901], ["O", "4e", 0.0212, 0.5156, 0.8301], ["O", "4e", 0.151, 0.7424, 0.0726], ["O", "4e", 0.2147, 0.0654, 0.0393], ["O", "4e", 0.23, 0.2442, 0.2921], ["O", "4e", 0.2712, 0.0777, 0.5376], ["O", "4e", 0.2844, 0.5752, 0.2974], ["O", "4e", 0.3495, 0.5665, 0.7824], ["O", "4e", 0.4886, 0.6578, 0.5612]], "relaxed_in": "r²SCAN", "starting_structure": "a measured one from the Crystallography Open Database"}, "ground_state": {"method": "r²SCAN", "program": "our DFT code", "energy_above_hull_meV_per_atom": 10, "magnetic_order": "none"}, "notes_on_the_results": {"notes": ["Charges from +1 to −1 were calculated, in a supercell of 112 atoms whose images lie 11.7 Å apart. There, at one mean-value k-point, away from Γ, VASP relaxed twelve defect structures with PBEsol, and then, with r²SCAN, the best at each charge that the defect held. A relaxation stops, often at its first step in the second functional, once it is predicted to gain under 4 meV more in the first or 8 meV in the second, and that gain is counted. One that runs out of steps may have up to 50 meV left. The size correction (after Kumagai and Oba) uses a static permittivity of 7.9 to 11.0 by axis. Of three sites it is on the one that is lowest at a charge of +1, by 0.21 and 0.31 eV in PBEsol. Its other charges were started only there, and on another site its levels may differ. Of the eight sites that O has, only three were calculated.", "Aligned by the mean electrostatic potential, HSE06's valence-band top lies 0.82 eV below r²SCAN's, and its conduction-band bottom 0.19 eV above r²SCAN's, whose gap is 5.26 eV with the supercell's settings. Unless it is said below, a deep level stays put while those edges move, so its depth changes by that edge's shift.", "The charges' crossing (+1/−1) lies 5.47 eV above the valence-band top.", "At a charge of +1, it has 2 Al at 1.86 Å and 1 Ca at 2.53 Å, where O had 2 Al at 1.75 Å and 1 Ca at 2.31 Å. At a charge of −1, it has 3 Al at 1.92 to 2.59 Å and 1 Ca at 2.65 Å, where O had 2 Al at 1.75 Å and 1 Ca at 2.31 Å (of which 1 Ca is now 2.89 Å away and 1 Al is now 3.03 Å away), and lies 1.9 Å off the site. At a charge of 0 the defect has the localised electron. 29% of its orbital is on one Al, with 36% in all on three O and 12% on one Ca nearby. The Al's 3 bonds to O, of 1.73 Å, lengthen by 0.05 Å, and its bond to F, of 1.87 Å, lengthens by 1.08 Å. The Al moves 0.87 Å relative to those neighbours.", "The following capture's numbers are only for information, and aren't settled, since the energy of one of its two charges isn't. At a charge of 0 the defect can capture a hole from the valence-band top, which frees 5.23 eV. The atoms then move, by 5.9 amu^½ Å in mass-weighted distance, and give 2.39 eV to phonons, so the emission peaks at 2.83 eV. Of that relaxation, 0.36 eV is the correction for the cell's size, mostly for the ions' polarisation beyond it. The motion and its forces are only those within the cell. By the forces that set off that motion, the phonons' mean energy is 50 meV, and so the Huang–Rhys factor is 48. That makes the band 0.82 eV wide at half its height in the cold, and 0.94 eV at 300 K. The two states' parabolas cross 0.84 eV up, which is the classical barrier to capture without light. Any error in HSE06's gap passes into these energies.", "At a charge of 0 the electron is loosely trapped. In our tests such ones came out up to 1.1 eV deeper than in HSE06, so that charge's energy and levels aren't settled.", "These numbers aren't settled, and are only for information. The charges that came out stable are +1, 0 and −1. With the Fermi level at the valence-band top, the formation energy came out at 1.91 eV at a charge of 0. A localised carrier's energy is from an orbital of the distorted cell without it, and moves with its band edge from r²SCAN to HSE06. Counted from the valence-band top, the runs put the level (+1/0) at 5.23 eV and the level (0/−1) at 5.71 eV.", "F₂ and O₂ are taken as no richer than at 1000 K and 1 bar, and all else is at 0 K. With the Fermi level less than 3.32 eV above the valence-band top its energy is below zero, so it would form until it had pushed the Fermi level back.", "Only the nearest neighbours are listed, so longer bonds may be left out. HSE06 often makes so wide a gap too narrow, by a few tenths of an eV or, in the widest, by over 2 eV, so levels may lie further from one edge or both than is given, and one just inside the true gap may be missed. The edges' error also passes into the formation energies of charged states, and of those with a shallow or localised carrier.", "The remaining notes are on the crystal's structure and ground state.", "The crystal lies 10 meV per atom above another structure of this formula, one from the Materials Project in space group P2_1/m."]}, "run_times": {"this_property": ["Our DFT code, r²SCAN single point (56 atoms, 18 k-points): 10 s on 16 vCPUs (AMD EPYC).", "Our DFT code, HSE06 single point with band energies (56 atoms, 8 k-points, bands at 2 k-points): 3.9 min on 16 vCPUs (AMD EPYC).", "Our DFT code, r²SCAN single point with band energies (56 atoms, 36 k-points, bands at 4 k-points): 15 s on 16 vCPUs (AMD EPYC).", "Our DFT code, r²SCAN DFPT Γ-point phonons, permittivity and Born charges with their ground state (56 atoms, 18 k-points, further k-points of its own for the field's response): 2.3 min on 16 vCPUs (AMD EPYC).", "pydefect, finite-size charge corrections, 15 runs: 2 to 3 s each on 4 vCPUs, summing to 36 s.", "Its runs, timed or not, include those on the perfect crystal, and any on an element, but not those behind its hull of competing phases."]}}